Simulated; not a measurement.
{"formula": "SmCuW2O8", "space_group": "P-1", "property": "relaxed structure and formation energy", "method": {"name": "r²SCAN", "program": "our DFT code", "known_error": "On compounds of trivalent lanthanides with 4f in the core in our tests, it missed measured volumes by 1.5% and five formation enthalpies by 0.1 eV per atom on average. Its competing phases and elements may have used any of our builds. Put on one zero, their energies agreed within 0.13 meV per atom in nine of ten, but about one magnetic run in fifty ended in another state."}, "notes": ["The values with spin–orbit coupling rest on a further run, with no atom moved. All the others leave it out. In our tests on six compounds, our DFT code and VASP differed by 0.01 eV per atom on average in the coupling's effect on the formation energy.", "The hull is built from a list of measured and predicted phases of these elements, in the same method. Most of those were relaxed by a learned potential and then loosely by DFT, which in a few left the potential's cell as it was.", "A label such as W1 counts that element's sites, in the structure's order.", "Our list of phases has no other structure of this formula, so none was compared.", "Sm is calculated as trivalent, with its 4f electrons held in the core, so their moment and levels are left out. Its PAW file is pslibrary's, regenerated with an added f projector that was set by agreement with VASP.", "r²SCAN puts Cu's and Ag's filled d levels too high, so such a compound's gap is typically 0.8 to 1.5 eV too narrow, and can close.", "Its values with spin–orbit coupling are our DFT code's without it, plus the changes that VASP finds in r²SCAN, since our DFT code can't add it with our PAW files that hold 4f electrons in the core."], "values": {"formation_energy_eV_per_atom": -2.455, "energy_above_hull_meV_per_atom": 20, "band_gap_eV": 1.43, "gap_is_direct": false, "least_direct_gap_eV": 1.45, "density_g_per_cm3": 7.58, "volume_Å3_per_atom": 12.96, "magnetic_order_without_4f_moments": "none", "formation_energy_with_spin_orbit_eV_per_atom": -2.433, "band_gap_with_spin_orbit_eV": 1.37, "least_direct_gap_with_spin_orbit_eV": 1.39, "dimensions_of_bonding": 3, "is_polar": false, "nearest_neighbours_Å": {"W–O": 1.75, "Cu–O": 1.86, "Sm–O": 2.36}, "neighbours": {"Sm": "8 O at 2.36 to 2.61 Å", "Cu": "3 O (1 at 1.86, 1 at 1.91 and 1 at 2.10 Å) [CuO₃, with angles of 99, 109 and 145°; 2 more O at 2.83 to 2.84 Å]", "W1": "6 O (3 at 1.79 to 1.81 and 3 at 2.05 to 2.18 Å) [WO₆ octahedron, uneven bonds, angles 72 to 107°]", "W2": "6 O (5 at 1.75 to 2.03 and 1 at 2.41 Å) [WO₆ octahedron, uneven bonds, angles 73 to 107°]", "O1": "1 W at 1.81 Å, 1 Cu at 1.86 Å (W–O–Cu 152°) and 1 Sm at 2.50 Å", "O2": "2 W at 1.96 and 2.05 Å (107° apart) and 1 Sm at 2.40 Å", "O3": "1 W at 1.81 Å and 2 Sm at 2.40 and 2.61 Å", "O4": "1 W at 1.80 Å, 1 Cu at 2.10 Å (W–O–Cu 104°) and 1 Sm at 2.41 Å", "O5 and O7": "1 W at 1.75 to 1.79 Å and 1 Sm at 2.36 to 2.45 Å", "O6": "2 W at 1.86 and 2.18 Å (113° apart) and 1 Sm at 2.43 Å", "O8": "1 Cu at 1.91 Å and 3 W (1 at 2.03, 1 at 2.10 and 1 at 2.41 Å)"}, "shortest_distances_of_other_pairs_Å": {"Cu–W": 3.08, "W–W": 3.22, "Sm–Cu": 3.34, "Sm–W": 3.5}, "lowest_mixture_of_other_formulas": [{"formula": "Sm2W3O12", "space_group": "C2/c", "share_of_atoms": 0.708, "formation_energy_eV_per_atom": -2.859, "structure_is_from": "the Materials Project"}, {"formula": "WO3", "space_group": "Pbcn", "share_of_atoms": 0.167, "formation_energy_eV_per_atom": -2.313, "structure_is_from": "the Materials Project"}, {"formula": "CuO", "space_group": "C2/c", "share_of_atoms": 0.083, "formation_energy_eV_per_atom": -0.771, "structure_is_from": "the Materials Project"}, {"formula": "Cu", "share_of_atoms": 0.042}], "energy_above_that_mixture_meV_per_atom": 20}, "measured": ["Measured at an unlisted temperature: a = 7.174 Å, b = 7.327 Å, c = 7.407 Å, α = 114.75°, β = 116.31° and γ = 90.57° (Boehlke and Müller-Buschbaum, Journal of the Less Common Metals, 1990; COD 2002490). The relaxed volume is 1.1% larger. In the measured cell, the relaxed fractional coordinates put every atom within 0.23 Å of its measured place.", "Measured: volume 12.82 Å³/atom (diffraction)."], "structure": {"cell": {"a": 7.164, "b": 7.343, "c": 7.465, "alpha": 115.18, "beta": 115.29, "gamma": 91.39}, "sites": [["Sm", "2i", 0.1775, 0.2827, 0.4528], ["Cu", "2i", 0.2258, 0.6869, -0.0324], ["W", "2i", 0.2714, 0.3006, 0.0327], ["W", "2i", 0.3526, 0.8965, 0.6998], ["O", "2i", 0.0565, 0.3118, 0.1004], ["O", "2i", 0.1446, 0.9909, 0.8019], ["O", "2i", 0.1771, 0.6393, 0.5521], ["O", "2i", 0.1918, 0.3638, 0.8074], ["O", "2i", 0.2851, 0.9864, 0.5033], ["O", "2i", 0.39, 0.1722, 0.263], ["O", "2i", 0.4672, 0.5352, 0.2639], ["O", "2i", 0.4832, 0.8269, 0.0138]], "relaxed_in": "r²SCAN", "before_relaxation": {"source": "a measured one from the Crystallography Open Database", "space_group": "P-1", "cell": {"a": 7.174, "b": 7.327, "c": 7.407, "alpha": 114.75, "beta": 116.31, "gamma": 90.57}, "sites": [["Sm", "2i", 0.1782, 0.2788, 0.4447], ["Cu", "2i", 0.2411, 0.7103, 0.0056], ["W", "2i", 0.2659, 0.2984, 0.0237], ["W", "2i", 0.3486, 0.8879, 0.7012], ["O", "2i", 0.046, 0.307, 0.086], ["O", "2i", 0.139, 0.983, 0.801], ["O", "2i", 0.18, 0.634, 0.549], ["O", "2i", 0.181, 0.344, 0.782], ["O", "2i", 0.285, 0.977, 0.505], ["O", "2i", 0.388, 0.157, 0.259], ["O", "2i", 0.457, 0.543, 0.257], ["O", "2i", 0.481, 0.817, 0.01]]}}, "notes_on_the_results": {"notes": ["DFT reaches this structure both by itself and after a learned potential has taken the relaxation's first steps. No distortion of lower symmetry was looked for, except any that an order of spins or orbitals brings, so the crystal may be unstable against one.", "Through its 8 O, Sm shares edges with 1 Sm and 2 W, and corners with 2 Cu and 6 W. Through its 3 O, Cu shares corners with 2 Sm and 5 W. Through its 6 O, W1 shares edges with 1 Sm and 2 W, and corners with 3 Sm and 3 Cu. Through its 6 O, W2 shares edges with 1 Sm and 3 W, and corners with 3 Sm and 2 Cu.", "The formation energy is relative to rhombohedral Sm, fcc Cu, bcc W and O₂ molecules.", "The relaxed crystal is itself among the listed phases, one from the Materials Project, and the Materials Project or the COD lists a sample in its space group.", "Holding 4f in the core leaves false steps in formation energy from one lanthanide to the next. In our tests against measurement, and relative to La₂O₃, the sesquioxides in plain r²SCAN are bound too weakly by 0.4 eV for each Pr, 0.25 for Nd and 0.1 for Sm, and too strongly by up to 0.1 for Tb to Er and 0.2 for Tm. Gd's and Lu's, with 4f in the valence, are 0.15 and 0.2 too weak on that scale. The steps are smaller in alloys. The energy above the hull mostly cancels these steps. r²SCAN binds monovalent Cu in oxides too weakly against divalent Cu and the metal, by about 0.1 eV for each Cu atom in our test against measurement. So it makes Cu₂O unstable against CuO and Cu, though the real one is stable. A frozen 4f shell overstates the lanthanides' contraction. In our r²SCAN tests against measured cells, insulators' volumes were typically 2% too large with Pr or Nd and 1 to 2% too small with Dy to Tm, against 0.5% too large with Y, La or Lu. Sm's empty 4f level may really lie below the conduction band, and narrow the gap.", "No moments survive from a start with parallel spins.", "The band gap is indirect, from the zone-boundary point k = (0, 0.5, 0) to a point near k = (0.17, −0.28, 0.31). The least direct gap lies at the zone-boundary point k = (0, 0.5, −0.5). Here k is in the reciprocal axes of the conventional cell.", "In VASP's r²SCAN, the gap with spin–orbit coupling is 1.38 eV, against 1.44 eV without it."]}, "run_times": {"relaxation_and_ground_state": ["The learned potential PET-OMat, first guess at the structure, which DFT may not use (24 atoms): 16 s on 4 vCPUs (AMD EPYC).", "Our DFT code, r²SCAN single point, 3 runs (24 atoms): from 12 s (36 k-points, spin-polarised) to 25 s (150 k-points) on 16 vCPUs (AMD EPYC), summing to 50 s.", "Our DFT code, r²SCAN relaxation, 2 runs (24 atoms): 14 s (3×3×3 k-mesh, 6 steps) and 16 s (36 k-points, 8 steps) on 16 vCPUs (AMD EPYC).", "Our DFT code, r²SCAN single point with band energies, 2 runs (24 atoms, 36 k-points): 11 s (bands at 44 k-points) and 24 s (bands at 126 k-points) on 16 vCPUs (AMD EPYC)."]}}